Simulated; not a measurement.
{"formula": "Ba2CuZnO4", "space_group": "P4/mmm", "property": "band gap", "method": {"name": "HSE06, without phonons or spin–orbit coupling", "program": "dft", "known_error": "In our tests on nine magnetic oxides of copper, HSE06's gap was always wider than the measured one, by 1.4 eV on average."}, "notes": ["Whether the gap is direct is judged in the zone of the magnetic cell, which is twice as large as the crystal's primitive cell and folds its bands.", "The remaining notes are on the crystal's structure and ground state.", "r²SCAN can choose the wrong magnetic order, or give one to a crystal that really has none."], "structure": {"cell": {"a": 3.884, "c": 9.271}, "sites": [["Ba", "2g", 0, 0, 0.2036], ["Cu", "1c", 0.5, 0.5, 0], ["Zn", "1d", 0.5, 0.5, 0.5], ["O", "2f", 0, 0.5, 0], ["O", "2h", 0.5, 0.5, 0.3117]], "relaxed_in": "r²SCAN", "starting_structure": "a calculated one from the Alexandria database"}, "values": {"band_gap_eV": 2.22, "gap_type": "indirect", "least_direct_gap_eV": 2.62, "sizes_of_the_largest_moments_within_atomic_spheres_μB": {"Cu": 0.66}}, "ground_state": {"method": "r²SCAN", "program": "dft", "energy_above_hull_meV_per_atom": 81, "band_gap_eV": 0.38, "magnetic_order": "antiferromagnetic"}, "run_times": {"this_property": ["HSE06 single point with band energies (16 atoms, 32 k-points, bands at 3 k-points, spin-polarised): 35 s on 16 vCPUs (AMD EPYC)."]}}